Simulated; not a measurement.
{"formula": "CsIrO4", "space_group": "I4_1/a", "property": "effective masses", "method": {"name": "r²SCAN without spin–orbit coupling or phonons, as the bare bands' conductivity masses, averaged over each edge's carriers at 300 K", "program": "The DFT code and BoltzTraP2 26.3.1"}, "notes": ["A carrier's mass is the harmonic mean over directions.", "The distance to the next band is the least at one k-point, among the states within 0.1 eV of the edge.", "The masses are averaged over magnetic domains.", "Spin–orbit coupling on its heavy atoms can change the masses markedly.", "The moments are held in their order, which a real crystal may have lost at 300 K. Another order, even of nearly the same energy, can halve or double a heavy mass.", "Values are capped at 50 mₑ. A heavier mass is only rough, and the interpolation's noise can make it far too light.", "The remaining notes are on the crystal's structure and ground state.", "The magnetic orders were compared without spin–orbit coupling, which is strong on Ir, and can change which is lowest.", "r²SCAN can choose the wrong magnetic order, or give one to a crystal that really has none."], "caution": "Some of these results are doubtful; see the notes after them.", "values": {"electron_mass_mₑ": 21, "electron_masses_by_direction_mₑ": {"in the ab plane": 19, "along c": 27}, "electron_density_of_states_mass_mₑ": 16, "effective_density_of_conduction_states_at_300_K_per_cm3": 1.6e+21, "distance_to_the_next_conduction_band_of_its_spin_eV": 0.0, "hole_mass_mₑ": 37, "hole_masses_by_direction_mₑ": {"in the ab plane": 31, "along c": "over 50"}, "hole_density_of_states_mass_mₑ": 18, "effective_density_of_valence_states_at_300_K_per_cm3": 1.9e+21, "distance_to_the_next_valence_band_of_its_spin_eV": 0.02}, "structure": {"origin_choice": 2, "cell": {"a": 6.095, "c": 13.894}, "sites": [["Cs", "4a", 0, 0.25, 0.125], ["Ir", "4b", 0, 0.25, 0.625], ["O", "16f", 0.1018, 0.0355, 0.6973]], "relaxed_in": "r²SCAN", "starting_structure": "a calculated one, made by putting other elements into a structure from the Materials Project or the Crystallography Open Database and relaxing it with the learned potential PET-OMat"}, "ground_state": {"method": "r²SCAN", "program": "dft", "energy_above_hull_meV_per_atom": 94, "magnetic_order": "antiferromagnetic"}, "notes_on_the_results": {"notes": ["Holes: 31.3 mₑ in the ab plane and 57 along c, with a harmonic mean of 36.9. Their density-of-states mass, with all bands and valleys, is 17.6 mₑ. At the edge's own wavevector, the next band of its spin lies 0.05 eV lower. Among the states within 0.1 eV of the edge, that vertical distance falls to about 0.02 eV.", "The gap of these bands, 1.10 eV, is well under HSE06's, 2.30, so their edges may be other states than the real ones, or have other shapes.", "The magnetic cell is twice as large as the crystal's primitive cell. That folds the bands, so the next band can be the same one, brought from another wavevector.", "The remaining notes are on the crystal's structure and ground state.", "Another structure of this formula, one from Alexandria in space group C2/c, lies 75 meV per atom below the crystal.", "Without a U, the gap in r²SCAN of a compound with moments on an open d shell can be several times too narrow."], "on_the_method": {"known_error": "We have no test on magnets or on bands as narrow as its electrons' and holes', whose masses depend strongly on the functional, and whose real carriers often hop as small polarons."}}, "run_times": {"this_property": ["r²SCAN single point with band energies, 5 runs (24 atoms, 108 k-points, spin-polarised): from 18 s (bands at 2 k-points) to 3.4 min (bands at 320 k-points) on 16 vCPUs, summing to 6.0 min.", "BoltzTraP2, band interpolation and Boltzmann transport (24 atoms, 16 bands, 130 irreducible k-points): 4 s on 4 vCPUs (AMD EPYC).", "Together these used 97 vCPU-minutes."]}}